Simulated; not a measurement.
{"formula": "Cs2SrInSb2", "space_group": "Ibam", "property": "Bader charges", "method": {"name": "r²SCAN+rVV10, with Bader's analysis of the density", "program": "our DFT code", "known_error": "In our tests on over 100 crystals, our DFT code's and VASP's mean charges of an element differed by 0.01 e in the median, and by about 0.3 e at most, in perchlorates, where our DFT code's match a calculation with all the electrons."}, "notes": ["A Bader charge is not an oxidation state: in a salt it's usually smaller, and in an alloy it also counts how the atoms share the space.", "Our own script averages the atoms' charges, and gives any maximum of the density on a bond between two like atoms of a non-metal or metalloid to those atoms.", "Electrons between the atoms, as in an electride, count as an atom's unless the density has a maximum there.", "The values leave out spin–orbit coupling."], "values": {"mean_charges_e": {"Cs": 0.68, "Sr": 1.31, "In": 0.2, "Sb": -1.43}, "mean_basin_volumes_Å3": {"Cs": 44.4, "Sr": 22.6, "In": 30.0, "Sb": 56.0}}, "structure": {"cell": {"a": 7.484, "b": 17.494, "c": 7.761}, "sites": [["Cs", "8j", 0.2399, 0.3212, 0], ["Sr", "4a", 0, 0, 0.25], ["In", "4b", 0.5, 0, 0.25], ["Sb", "8j", 0.2323, 0.5981, 0]], "relaxed_in": "r²SCAN+rVV10", "starting_structure": "a calculated one from the Alexandria database"}, "ground_state": {"method": "r²SCAN+rVV10", "program": "our DFT code", "energy_above_hull_meV_per_atom": 87, "magnetic_order": "none"}, "run_times": {"this_property": ["Our DFT code, r²SCAN+rVV10 single point with Bader charges (12 atoms, 200 k-points): 21 s on 16 vCPUs (Intel Xeon)."]}}